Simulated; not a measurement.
{"material": "rutile TiO₂ with 4 interstitial H and 1 Ti vacancy in 8 formula units, in the lowest arrangement found, stress-free", "wanted": "its permittivity, soft modes and gap, as a capacitor's dielectric", "series": ["rutile TiO₂ with n times 4 interstitial H and 1 Ti vacancy, in the lowest arrangement found, stress-free: the share changes"], "method": "Plane-wave PAW DFT in VASP 6.6.1 (a patched build, r10), at 0 K and without spin, in a neutral periodic cell, Ti₇H₄O₁₆. It has a cutoff of 600 eV, mostly the GW potentials, a correction for Pulay stress, and 16 k-points, moved a quarter of a step off Γ. The learned potential PET-MAD relaxed a sample of 640 distinct arrangements of the added and missing atoms. It then searched for distortions from 222 shaken starts, and PBEsol relaxed its lowest 7 minima and went on from the lowest. The arrangements had two searches, of which the second and longer favoured symmetric ones, and replaced the first only if PBEsol put it 3 meV per formula unit lower. Each functional relaxed the atoms and the lattice itself, and went on downhill wherever a vibration at Γ was unstable, alone or with a strain, whose stiffness was taken from the learned potential. So only distortions with this cell's period were tried. Force constants are by central differences: along all 78 directions in PBEsol, and along the soft and polar ones (16 in r²SCAN+rVV10 and 17 in the LDA) in the others, with PBEsol's between the rest. Optical permittivities and Born charges are by perturbation theory, which VASP doesn't have for meta-GGAs. So each permittivity that is labelled r²SCAN+rVV10 has that functional's structure and forces, but PBEsol's optical part and Born charges on that structure. For fields of 1 MV/cm, the atoms are relaxed at fixed strain under the field's forces on their zero-field Born charges, with the symmetry that the field leaves. Gaps are on a finer mesh through Γ. A hybrid's is for the r²SCAN+rVV10 structure, as PBEsol's gap there plus the hybrid's change from it on a coarse mesh. The dielectric-dependent hybrid is PBE0 with its share of exact exchange set to 1 over PBEsol's mean optical permittivity there.", "definitions": "Permittivities are relative and at fixed strain, for one domain with classical ions at 0 K, and have no part from moving walls, hopping defects or carriers. a, b and c are the conventional axes of the ideal rutile structure, as this cell deforms them. Where it shears them, values along a, b and c are along the three perpendicular directions that lie nearest to them. A mean is a third of the trace. A numerical range is for every force constant being 0.1 eV/Å² stiffer or softer, and a permittivity is given as over a value where a direction that carries a dipole is too flat to resolve. The permittivity between two fields is the change in electric displacement over the change in field, each applied to the relaxed cell. An axis's soft mode is the lowest transverse vibration that gives at least a tenth of the ions' permittivity along it, or else the one that gives most. Where several give about a tenth, a slight change in the forces can change which that is. A negative frequency is an imaginary one. A polar distortion is one that allows a polarisation which the ions on their ideal sites wouldn't, and may be only a dopant's off-centring. Shifts are from the nearest ideal sites, less the anions' mean shift. Their polarisation has no part from the electrons, and includes that of the atoms that move around a dopant or vacancy, which isn't ferroelectricity. Space groups hold within 0.012 Å, and coordinations are Hoppe's effective ones. A cell's framework is the bonds of the cations on Ti's sites, up to 1.3 times each one's mean length. The cell counts as its phase while it keeps most of the ideal framework's bonds, gains few others, and keeps roughly its shape, so it may be tilted, distorted, or rebuilt around a dopant.", "known_errors": ["Against measurements, where the first method is judged by marks that were set beforehand. In these checks alone, a cell with any polar distortion counts as having a 1/ε of 0, since none of the measured crystals is ferroelectric.", "1/ε of rutile, anatase, SnO₂ and GeO₂ at room temperature, in r²SCAN+rVV10, PBEsol and the LDA: 7 values are off by a mean 27%, 31% and 21%, or with signs −23%, −31% and −19% (mark 20%). That misses.", "1/ε of rutile, titanates and BaZrO₃ under 50 K, in r²SCAN+rVV10, PBEsol and the LDA: 6 values are off by a mean 32%, 49% and 31%, or with signs −27%, −49% and −2.7% (mark 20%). That misses.", "1/ε between undoped oxides or their axes, in r²SCAN+rVV10, PBEsol and the LDA: 20 changes are off by 23%, 24% and 26% of their mean size (mark 50%); the sign is right in 20, 20 and 20 of 20 (mark 80%). That passes. Scored again afterwards, with each polar cell's own permittivity: 20 changes are off by 24%, 26% and 26% of their mean size; the sign is right in 20, 19 and 20 of 20.", "1/ε with doping or alloying, in rutile, perovskites and MgO, where Al in rutile has only a sign, in r²SCAN+rVV10, PBEsol and the LDA: 7 changes are off by 132%, 122% and 136% of their mean size (mark 50%); the sign is right in 8, 5 and 7 of 10 (mark 80%). That misses. Scored again afterwards, with each polar cell's own permittivity: 7 changes are off by 62%, 72% and 63% of their mean size; the sign is right in 8, 6 and 7 of 10.", "SrTiO₃'s permittivity between ±1 MV/cm at room temperature, from a fit that is probably extrapolated, and which of two directions in rutile a field lowers more, in r²SCAN+rVV10, PBEsol and the LDA: 1 value is off by 39%, 54% and 17%, or with signs 39%, 54% and 17% (mark 30%); the sign is right in 1, 1 and 1 of 1 (mark 100%). That misses.", "Undoped oxides' soft modes at room temperature, in r²SCAN+rVV10, PBEsol and the LDA: 11 values are off by a mean 17%, 27% and 15%, or with signs −14%, −27% and −9% (mark 15%). That misses.", "Undoped oxides' lattice constants at room temperature, in r²SCAN+rVV10, PBEsol and the LDA: 12 values are off by a mean 0.2%, 0.3% and 1.2%, or with signs −0.2%, −0.3% and −1.2% (mark 0.5%). That passes.", "Undoped oxides' optical permittivity, which for the first method is PBEsol's on its structure, in r²SCAN+rVV10, PBEsol and the LDA: 7 values are off by a mean 15%, 16% and 15%, or with signs 15%, 16% and 15% (mark 10%). That misses.", "Undoped oxides' gaps, mostly optical ones, in HSE06, the dielectric-dependent hybrid, r²SCAN+rVV10, PBEsol and the LDA: 18 values are off by a mean 8%, 6%, 29%, 42% and 40%, or with signs −2.6%, 3.0%, −29%, −42% and −40% (mark 10%); 11 changes are off by 38%, 20%, 38%, 48% and 43% of their mean size (mark 50%); the sign is right in 10, 11, 10, 9 and 10 of 11 (mark 80%). That passes.", "Undoped rutile TiO₂ is much too soft here. Its permittivity in r²SCAN+rVV10 is about 270 along a and 440 along c, against a measured 90 and 167 at room temperature, and 115 and 251 at 4 K (Samara and Peercy). So it probably turns polar too readily with strain or dopants. In PBEsol even the stress-free crystal distorts, by its vibration at (½, ½, ¼), which the real one doesn't.", "A ferroelectric cell's permittivity is that of one frozen domain. So a dopant or strain that makes it more polar can lower it here, and yet raise it at room temperature, by bringing the Curie point nearer. No such permittivity has a check against measurements.", "A finer k-mesh moved a soft mode's force constant by up to 0.1 eV/Å² in rutile, anatase and SrTiO₃, which is about 3% of a permittivity of 100, and 30% of one of 1,000. Equivalent axes can differ by as much. Four cases were repeated whole on finer meshes, which moved their gaps by under 1%.", "In the first 63 repeats in Quantum ESPRESSO, with other potentials, PBEsol's 1/ε differed by a median 3%. Soft crystals differed more: KTaO₃'s permittivity was about 330 here and 2,500 there, and BaO's 109 and 75.", "A doped cell is one arrangement, and not an average over them. So the arrangement, and the cell's shape, can decide the sign of a change, and of a trend with the share.", "The learned potential slightly favours polar forms. Of the first 135 cells that were searched again from another seed, two ended lower, by 1 and 4 meV per formula unit. "], "doubts": ["Some of these results are doubtful; see the notes after them."], "static_permittivity_along_a_b_c": {"r²SCAN+rVV10": [67.7, 81.9, 63.4], "PBEsol": [67.7, 83.3, 73.9], "LDA": [72.4, 83.3, 68.7]}, "mean_static_permittivity": {"r²SCAN+rVV10": 71.0, "PBEsol": 75.0, "LDA": 74.8}, "principal_static_permittivities": {"r²SCAN+rVV10": [56.1, 60.1, 96.8], "PBEsol": [60.6, 62.0, 102], "LDA": [58.3, 66.4, 99.7]}, "optical_permittivity_along_a_b_c": {"PBEsol on the r²SCAN+rVV10 structure": [6.13, 6.12, 6.98], "PBEsol": [6.13, 6.12, 6.98], "LDA": [6.34, 6.34, 7.15]}, "along b (the most polarisable axis in PBEsol)": {"static_permittivity's_numerical_range": {"r²SCAN+rVV10": [77.7, 86.8], "PBEsol": [79.1, 88.3], "LDA": [78.9, 88.7]}, "permittivity_between_fields_of_±1_MV_per_cm": {"r²SCAN+rVV10": 82.7, "PBEsol": 90.7, "LDA": 84.2}, "polarisation_gained_in_each_field_uC_per_cm2": {"r²SCAN+rVV10": [6.3, 8.17], "PBEsol": [6.47, 9.41], "LDA": [6.49, 8.24]}, "energy_stored_in_each_field_J_per_cm3": {"r²SCAN+rVV10": [3.01, 4.21], "PBEsol": [3.1, 5.13], "LDA": [3.11, 4.23]}}, "soft_mode_along_a_b_c_per_cm": {"r²SCAN+rVV10": [84, 84, 137], "PBEsol": [99, 88, 158], "LDA": [86, 86, 160]}, "its_share_of_the_ions'_permittivity": {"r²SCAN+rVV10": [0.24, 0.42, 0.15], "PBEsol": [0.2, 0.37, 0.17], "LDA": [0.24, 0.37, 0.19]}, "the_cell's_lowest_and_highest_optical_vibration_per_cm": {"PBEsol": [88, 3340]}, "gap_eV": {"r²SCAN+rVV10": 2.67, "PBEsol": 2.3, "LDA": 2.24, "HSE06": 3.89, "dielectric-dependent hybrid": 3.74}, "dielectric-dependent_hybrid's_share_of_exact_exchange": 0.156, "space_group": {"r²SCAN+rVV10": "P1, whose arrangement is itself polar", "PBEsol": "P1, whose arrangement is itself polar", "LDA": "P1, whose arrangement is itself polar"}, "a_b_c_A": {"r²SCAN+rVV10": [4.618, 4.656, 2.949], "PBEsol": [4.625, 4.655, 2.943], "LDA": [4.569, 4.6, 2.919]}, "angles_deg": {"r²SCAN+rVV10": [91.1, 89.3, 91.0], "PBEsol": [91.3, 89.0, 91.0], "LDA": [91.2, 88.9, 90.8]}, "volume_per_formula_unit_A3": {"r²SCAN+rVV10": 31.7, "PBEsol": 31.67, "LDA": 30.66}, "mean_polar_shift_of_Ti_along_a_b_c_A": {"r²SCAN+rVV10": [0.018, 0.06, -0.065], "PBEsol": [0.011, 0.067, -0.068], "LDA": [0.015, 0.051, -0.055]}, "polarisation_of_the_ions'_shifts_by_formal_charges_uC_per_cm2": {"r²SCAN+rVV10": 13.8, "PBEsol": 14.7, "LDA": 10.6}, "what_explains_them_in_r²SCAN+rVV10": {"by_element": {"Ti": {"mean_bond_A": 1.936, "shortest_bond_A": 1.759, "coordination": 5.5, "largest_shift_A": 0.22, "mean_PBEsol_born_charge_along_a_b_c_e": [5.63, 5.63, 6.69]}, "O": {"largest_shift_A": 0.19, "mean_PBEsol_born_charge_along_a_b_c_e": [-2.65, -2.66, -3.09]}, "H": {"mean_bond_A": 0.99, "shortest_bond_A": 0.974, "coordination": 1.0, "largest_shift_A": 0.93, "mean_PBEsol_born_charge_along_a_b_c_e": [0.75, 0.79, 0.65]}}, "framework's_bonds": {"ideal": 42, "lost": 0, "new": 0}, "valence_edge": {"over_the_mean_potential_at_the_oxygen_cores_eV": 122.68, "elements'_shares": {"O": 0.97}}, "conduction_edge": {"over_the_mean_potential_at_the_oxygen_cores_eV": 125.35, "elements'_shares": {"Ti": 0.92, "O": 0.07}}}, "changes": {"from": "rutile TiO₂, stress-free", "1000 over the mean static permittivity": {"r²SCAN+rVV10": 11.0, "PBEsol": 11.2, "LDA": 9.3, "methods_agree_on_the_sign": "yes"}, "the permittivity between fields of ±1 MV/cm along the most polarisable axis": {"r²SCAN+rVV10": -221.3, "PBEsol": -324.3, "LDA": -187.8, "methods_agree_on_the_sign": "yes"}, "the gap, in eV": {"r²SCAN+rVV10": 0.46, "PBEsol": 0.43, "LDA": 0.4, "HSE06": 0.49, "dielectric-dependent hybrid": 0.74, "methods_agree_on_the_sign": "yes"}}, "r²SCAN+rVV10_structure": {"cell_A": [[4.578, 4.616, -0.014], [4.658, -4.696, 0.072], [-4.655, 0.095, -5.927]], "fractional_positions": {"Ti": "0.3761 0.8673 0.7571; 0.1471 0.6285 0.2590; 0.8915 0.3572 0.7514; 0.2719 0.2697 0.5216; 0.6256 0.1636 0.2563; 0.0075 0.0059 0.0221; 0.7710 0.7442 0.5223", "O": "0.3664 0.1825 0.7571; 0.3626 0.5766 0.7250; 0.0503 0.7559 0.4982; 0.4504 0.7701 0.5027; 0.1325 0.3271 0.2560; 0.1192 0.9298 0.2475; 0.1911 0.5112 0.0039; 0.8832 0.0774 0.7599; 0.8743 0.6825 0.7546; 0.5560 0.2409 0.5052; 0.9456 0.2464 0.5014; 0.6309 0.4387 0.2749; 0.3061 0.0032 0.0038; 0.6966 0.0113 0.0043; 0.6173 0.8083 0.2268; 0.8025 0.5031 0.0077", "H": "0.3279 0.2891 0.8741; 0.6931 0.7177 0.1340; 0.4520 0.7125 0.1307; 0.6985 0.3824 0.9923"}}, "notes_on_the_results": {"doubts": ["In PBEsol the cell is polar, so its permittivity may be a frozen ferroelectric's, and far from that at room temperature."]}, "run_times": ["a search with the learned potential PET-MAD, 2 runs (27 atoms): 278 to 362 s each on 16 vCPUs (AMD EPYC, Intel Xeon).", "a search with the learned potential PET-MAD, 2 runs (27 atoms): 559 to 853 s each on 32 vCPUs (AMD EPYC, Intel Xeon).", "PBEsol relaxation in VASP, 15 runs (27 atoms): 153 to 447 s each on 16 vCPUs (AMD EPYC, Intel Xeon).", "PBEsol forces on displaced atoms in VASP, 24 runs (27 atoms): 621 to 1,394 s each on 16 vCPUs (AMD EPYC, Intel Xeon).", "r²SCAN+rVV10 relaxation in VASP, 2 runs (27 atoms): 963 to 1,294 s each on 16 vCPUs (AMD EPYC, Intel Xeon).", "PBEsol permittivity and Born charges by perturbation theory in VASP, 3 runs (27 atoms): 965 to 1,178 s each on 16 vCPUs (AMD EPYC, Intel Xeon).", "r²SCAN+rVV10 forces on displaced atoms in VASP, 15 runs (27 atoms): 558 to 1,249 s each on 16 vCPUs (AMD EPYC, Intel Xeon).", "r²SCAN+rVV10 relaxation under constant forces in VASP, 2 runs (27 atoms): 1,314 to 1,327 s each on 16 vCPUs (AMD EPYC, Intel Xeon).", "r²SCAN+rVV10 levels on a fine mesh in VASP (27 atoms): 589 s on 16 vCPUs (AMD EPYC).", "PBEsol relaxation under constant forces in VASP, 2 runs (27 atoms): 345 to 497 s each on 16 vCPUs (AMD EPYC).", "PBEsol levels on a fine mesh in VASP, 3 runs (27 atoms): 205 to 369 s each on 16 vCPUs (AMD EPYC, Intel Xeon).", "LDA relaxation in VASP, 2 runs (27 atoms): 144 to 306 s each on 16 vCPUs (Intel Xeon).", "LDA forces on displaced atoms in VASP, 9 runs (27 atoms): 177 to 1,039 s each on 16 vCPUs (AMD EPYC, Intel Xeon).", "LDA permittivity and Born charges by perturbation theory in VASP (27 atoms): 821 s on 16 vCPUs (AMD EPYC).", "LDA relaxation under constant forces in VASP, 2 runs (27 atoms): 345 to 450 s each on 16 vCPUs (AMD EPYC).", "LDA levels on a fine mesh in VASP (27 atoms): 159 s on 16 vCPUs (Intel Xeon).", "HSE06 single point in VASP, 2 runs (27 atoms): 440 to 575 s each on 32 vCPUs (AMD EPYC, Intel Xeon).", "dielectric-dependent hybrid single point in VASP (27 atoms): 684 s on 32 vCPUs (AMD EPYC)."]}